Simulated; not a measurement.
{"formula": "MgIn2S4", "space_group": "P4_122", "property": "band gap", "method": {"name": "HSE06, without phonons or spin–orbit coupling, but for the values that name the coupling", "program": "dft", "known_error": "In our tests on 150 semiconductors to which it gave 1 to 4 eV, HSE06 missed the measured gap by 0.3 eV on average, and was up to about 1 eV too narrow in ionic ones."}, "values": {"band_gap_eV": 2.05, "gap_type": "indirect", "valence_top_at": "X", "conduction_bottom_at": "Γ", "least_direct_gap_eV": 2.17, "least_direct_gap_at": "Γ", "band_gap_with_spin_orbit_eV": 2.05}, "structure": {"cell": {"a": 7.611, "c": 10.76}, "sites": [["Mg", "4a", 0, 0.2419, 0], ["In", "4b", 0.5, 0.2398, 0], ["In", "4c", 0.2512, 0.2512, 0.375], ["S", "8d", 0.0125, 0.2469, 0.76], ["S", "8d", 0.2476, 0.4785, 0.9932]], "relaxed_in": "r²SCAN", "starting_structure": "a calculated one from the Open Quantum Materials Database"}, "ground_state": {"method": "r²SCAN", "program": "dft", "energy_above_hull_meV_per_atom": 0, "band_gap_eV": 1.59, "magnetic_order": "none"}, "notes_on_the_results": {"notes": ["Spin–orbit coupling doesn't change the gap in r²SCAN on this structure, and so is taken not to change HSE06's."]}, "run_times": {"this_property": ["HSE06 single point with band energies (28 atoms, 3×3×3 k-mesh, bands at 5 k-points): 44 s on 16 vCPUs (AMD EPYC).", "r²SCAN+SOC single point with band energies (28 atoms, 3×3×3 k-mesh, with a search for the band edges over many further k-points): 1.8 min on 16 vCPUs (AMD EPYC).", "Together these used 40 vCPU-minutes.", "Of these, the runs added for a study of the band edges with spin–orbit coupling (methods run: r²SCAN+SOC) used 28 vCPU-minutes.", "A calculation may also rest on runs that weren't added for it."]}}